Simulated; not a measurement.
{"material": "amorphous Al₂Zn₂O₅ on GaN", "family": "amorphous insulators on GaN and silicon carbide", "design": {"channel": "GaN", "host": "Zn", "guest": "Al", "share": 0.5, "nitrogen": 0}, "what": "one cell of amorphous Al₂Zn₂O₅", "formula": "Al30Zn30O75", "method": "Quenched from the melt with the learned potential PET-MAD, which also gave the vibrations, and relaxed with its cell in r²SCAN (our DFT code). The gap with vibrations is from one snapshot, so its difference from the gap at rest is noisy. A gap is at Γ. It passes over one filled level for every 20 anions, and up to as many empty ones that are spread over fewer than ten atoms. The optical permittivity is from r²SCAN in VASP.", "check_against_measurements": {"summary": "Barriers for holes were compared with 18 photoemission values from three groups, mostly of simple oxides on GaN. A change of insulator within one group's values was 0.63 eV off, against 1.03 eV for predicting no change, but among the metal oxides alone it was hardly better than predicting no change. Barriers for electrons failed the same check (1.6 eV off, no better than no change), and oxynitrides, the interface's own dipole and the other properties are unchecked.", "properties": {"barrier for holes": {"bar": "missed, with an error in a change of 0.63 eV, where 0.5 was allowed and predicting no change gives 1.03", "least_change_taken_as_resolved": "0.65 eV"}}, "failed": {"barrier for electrons": "an error in a change of 1.63 eV, against a bar of 0.50 and 1.60 for predicting no change"}}, "known_limit": "Against 12 measured cases on GaN and SiC, ten of this method's conduction edges were within about 0.8 eV, as often high as low. MgO's was about 3 eV too low, and that of an oxide of Al and Ti 1.5 eV too high. So a change in the barrier for electrons between insulators was no better than predicting none.", "caveats": ["By our own rule, a cell is partly crystallised if its cations' strongest Bragg peak is over half a perfect crystal's. Glassy ones have 0.15 to 0.4 of it, and some lie between.", "The hybrid's gaps of these glasses can miss those of real films by about 2 eV either way. Silica's is 9.9 eV against a measured 8.9 (Afanas'ev and Stesmans, 2000), and MgO's barriers on GaN are 2.3 eV for holes and 0.1 for electrons, against a measured 1.2 and 2.8 (Supardan and colleagues, 2019)."], "quench_ps": 15.0, "partly_crystallised": false, "density_g_cm3": 3.801, "optical_permittivity_zz": 3.005, "gap_ev": {"r2scan": 2.621, "hse06": 3.839, "dielectric_dependent_pbe0": 5.397, "dielectric_dependent_pbe0_with_vibrations": 5.058}, "cations": {"Al": {"anions_around": 4.267, "median_bond_angstrom": 1.782}, "Zn": {"anions_around": 3.867, "median_bond_angstrom": 1.97}}, "largest_force_left_ev_angstrom": 0.055, "structure_from_learned_potential": {"lattice_angstrom": [[12.008, 0.0, 0.0], [0.0, 12.008, 0.0], [0.0, 0.0, 12.008]], "sites_fractional": [["O", 0.5774, 0.3027, 0.114], ["Al", 0.3212, 0.7963, 0.1398], ["O", 0.0297, 0.9686, 0.3257], ["O", 0.8348, 0.7825, 0.4944], ["Al", 0.1586, 0.3883, 0.8797], ["O", 0.046, 0.0278, 0.0573], ["Al", 0.6249, 0.7533, 0.4611], ["Al", 0.6474, 0.705, 0.7112], ["Zn", 0.3265, 0.592, 0.2673], ["O", 0.3235, 0.8713, 0.79], ["Zn", 0.9139, 0.3671, 0.9644], ["O", 0.8343, 0.5423, 0.5399], ["O", 0.6978, 0.9733, 0.3183], ["O", 0.0861, 0.7761, 0.8769], ["Zn", 0.9439, 0.9811, 0.1732], ["O", 0.5996, 0.9368, 0.9102], ["Zn", 0.9661, 0.098, 0.4037], ["Zn", 0.6787, 0.4955, 0.4765], ["Zn", 0.0682, 0.3328, 0.2667], ["O", 0.9054, 0.1696, 0.7211], ["Al", 0.2451, 0.5386, 0.691], ["O", 0.4823, 0.7279, 0.443], ["Al", 0.1831, 0.6591, 0.8987], ["O", 0.5964, 0.0939, 0.5203], ["Zn", 0.8376, 0.5621, 0.7046], ["O", 0.6455, 0.1916, 0.3126], ["O", 0.5263, 0.7783, 0.7501], ["O", 0.5623, 0.5917, 0.0663], ["Al", 0.5061, 0.1861, 0.0677], ["O", 0.2272, 0.1049, 0.3986], ["O", 0.2109, 0.2741, 0.9602], ["O", 0.4257, 0.7297, 0.234], ["Al", 0.388, 0.7393, 0.7698], ["Zn", 0.1883, 0.9717, 0.3248], ["O", 0.7923, 0.3364, 0.1993], ["Zn", 0.7801, 0.1265, 0.8164], ["O", 0.3627, 0.1804, 0.093], ["Al", 0.7348, 0.845, 0.2497], ["Al", 0.567, 0.9232, 0.046], ["O", 0.9617, 0.2172, 0.3036], ["Al", 0.3657, 0.7868, 0.3689], ["Zn", 0.6784, 0.562, 0.948], ["O", 0.4758, 0.2231, 0.924], ["Al", 0.192, 0.1329, 0.5381], ["Al", 0.6807, 0.085, 0.2221], ["Zn", 0.4588, 0.4092, 0.3633], ["O", 0.3937, 0.431, 0.9889], ["O", 0.2495, 0.0376, 0.6359], ["O", 0.7751, 0.2563, 0.9099], ["O", 0.679, 0.7321, 0.3259], ["O", 0.4488, 0.2226, 0.6066], ["Al", 0.7033, 0.0069, 0.4654], ["O", 0.5783, 0.0624, 0.113], ["O", 0.3481, 0.8929, 0.4761], ["O", 0.2823, 0.8676, 0.2638], ["Zn", 0.1574, 0.6635, 0.4989], ["O", 0.2702, 0.6468, 0.1153], ["Al", 0.8846, 0.2227, 0.1818], ["Zn", 0.5366, 0.3644, 0.6255], ["Al", 0.3303, 0.8935, 0.9413], ["Zn", 0.3998, 0.5896, 0.014], ["Al", 0.0601, 0.7405, 0.7309], ["O", 0.0158, 0.6828, 0.4168], ["Zn", 0.5759, 0.7001, 0.19], ["O", 0.7237, 0.8305, 0.713], ["O", 0.8283, 0.4047, 0.747], ["O", 0.815, 0.0959, 0.1634], ["O", 0.1949, 0.5138, 0.5577], ["O", 0.6493, 0.839, 0.132], ["O", 0.6279, 0.8886, 0.5136], ["O", 0.3595, 0.6324, 0.6723], ["O", 0.6779, 0.0517, 0.7292], ["Al", 0.5697, 0.1379, 0.6639], ["Zn", 0.1479, 0.5464, 0.1094], ["O", 0.6373, 0.6531, 0.5726], ["O", 0.3132, 0.1826, 0.7819], ["Zn", 0.457, 0.6123, 0.5473], ["O", 0.6164, 0.4145, 0.8921], ["Al", 0.8529, 0.8207, 0.6422], ["O", 0.6092, 0.4474, 0.3019], ["O", 0.0031, 0.3572, 0.6067], ["O", 0.4303, 0.8618, 0.0466], ["O", 0.8574, 0.5675, 0.3189], ["O", 0.0599, 0.4115, 0.4085], ["O", 0.8373, 0.0485, 0.5043], ["O", 0.2293, 0.4048, 0.7518], ["O", 0.1866, 0.2698, 0.1865], ["O", 0.1472, 0.6211, 0.7599], ["O", 0.9235, 0.7019, 0.7002], ["Zn", 0.1063, 0.1831, 0.0607], ["O", 0.8765, 0.8434, 0.2263], ["Zn", 0.2317, 0.891, 0.5836], ["O", 0.272, 0.6717, 0.3909], ["Al", 0.7105, 0.3431, 0.8056], ["Al", 0.8696, 0.6464, 0.4439], ["Zn", 0.479, 0.9443, 0.5458], ["O", 0.332, 0.6792, 0.8938], ["O", 0.2253, 0.2757, 0.5703], ["O", 0.4797, 0.0105, 0.702], ["Al", 0.4772, 0.3679, 0.8859], ["O", 0.7532, 0.3526, 0.445], ["O", 0.7069, 0.6078, 0.7981], ["O", 0.8065, 0.4796, 0.0239], ["O", 0.6402, 0.2675, 0.7041], ["O", 0.2265, 0.8436, 0.0309], ["Zn", 0.2885, 0.1964, 0.2829], ["Al", 0.3372, 0.0339, 0.7562], ["Al", 0.6095, 0.9234, 0.769], ["O", 0.5133, 0.4666, 0.5079], ["Zn", 0.086, 0.9008, 0.9788], ["O", 0.1314, 0.7805, 0.6087], ["Al", 0.1285, 0.3854, 0.5383], ["Al", 0.3277, 0.1799, 0.9344], ["Al", 0.3307, 0.2911, 0.6873], ["O", 0.0322, 0.4824, 0.1845], ["O", 0.4331, 0.3888, 0.748], ["O", 0.0483, 0.1093, 0.5452], ["Zn", 0.5331, 0.4536, 0.1534], ["Al", 0.9441, 0.3123, 0.7296], ["Zn", 0.5069, 0.1845, 0.4347], ["O", 0.3186, 0.0342, 0.912], ["Al", 0.6965, 0.328, 0.3124], ["O", 0.0214, 0.3507, 0.8478], ["Zn", 0.3127, 0.3439, 0.1066], ["Zn", 0.7117, 0.337, 0.0413], ["Zn", 0.0268, 0.5524, 0.3262], ["O", 0.9703, 0.2676, 0.075], ["Al", 0.9319, 0.0618, 0.6217], ["Zn", 0.8995, 0.3919, 0.4846], ["O", 0.1548, 0.5215, 0.9524], ["Zn", 0.9589, 0.8324, 0.3682], ["Zn", 0.8517, 0.4986, 0.1779], ["O", 0.4125, 0.2609, 0.3481], ["O", 0.9412, 0.9289, 0.6768], ["O", 0.3792, 0.4529, 0.2228]]}, "structure_after_r2scan": {"lattice_angstrom": [[12.144, 0.02, -0.138], [0.02, 12.06, -0.172], [-0.138, -0.172, 11.849]], "sites_fractional": [["O", 0.5847, 0.3023, 0.1128], ["Al", 0.3177, 0.8053, 0.1322], ["O", 0.0295, 0.9636, 0.33], ["O", 0.8437, 0.7859, 0.5023], ["Al", 0.1606, 0.3831, 0.8797], ["O", 0.0395, 0.0256, 0.0646], ["Al", 0.6117, 0.7493, 0.4543], ["Al", 0.6492, 0.7066, 0.7073], ["Zn", 0.3089, 0.5946, 0.2442], ["O", 0.3258, 0.8715, 0.7864], ["Zn", 0.9178, 0.3622, 0.9689], ["O", 0.8387, 0.5467, 0.5465], ["O", 0.6928, 0.9737, 0.3188], ["O", 0.0926, 0.7672, 0.8955], ["Zn", 0.9393, 0.9765, 0.1775], ["O", 0.6034, 0.9382, 0.9076], ["Zn", 0.9636, 0.0962, 0.4041], ["Zn", 0.6798, 0.501, 0.479], ["Zn", 0.0652, 0.3309, 0.2654], ["O", 0.9025, 0.1751, 0.718], ["Al", 0.251, 0.536, 0.6987], ["O", 0.4735, 0.7139, 0.4307], ["Al", 0.1971, 0.6562, 0.9272], ["O", 0.5918, 0.0898, 0.515], ["Zn", 0.8414, 0.5649, 0.7122], ["O", 0.6438, 0.1959, 0.3117], ["O", 0.5283, 0.7806, 0.743], ["O", 0.573, 0.5906, 0.0628], ["Al", 0.511, 0.1876, 0.0642], ["O", 0.2262, 0.1, 0.4017], ["O", 0.2124, 0.272, 0.9625], ["O", 0.4125, 0.7178, 0.215], ["Al", 0.3923, 0.7412, 0.7696], ["Zn", 0.1854, 0.9661, 0.325], ["O", 0.7937, 0.3352, 0.1994], ["Zn", 0.782, 0.126, 0.8096], ["O", 0.3698, 0.1878, 0.0876], ["Al", 0.7309, 0.8446, 0.25], ["Al", 0.5681, 0.924, 0.0431], ["O", 0.9618, 0.2154, 0.307], ["Al", 0.3544, 0.7788, 0.3679], ["Zn", 0.6873, 0.561, 0.9458], ["O", 0.4819, 0.224, 0.9183], ["Al", 0.1877, 0.13, 0.541], ["Al", 0.68, 0.085, 0.2239], ["Zn", 0.4588, 0.414, 0.3563], ["O", 0.4083, 0.4327, 0.9896], ["O", 0.2479, 0.0359, 0.6366], ["O", 0.7784, 0.2567, 0.9072], ["O", 0.6715, 0.7343, 0.3222], ["O", 0.4469, 0.221, 0.6041], ["Al", 0.6998, 0.0006, 0.4692], ["O", 0.5786, 0.0632, 0.1117], ["O", 0.3413, 0.8761, 0.4869], ["O", 0.2892, 0.8706, 0.2651], ["Zn", 0.1594, 0.6615, 0.5022], ["O", 0.2309, 0.6711, 0.0903], ["Al", 0.8832, 0.2193, 0.1834], ["Zn", 0.5346, 0.3613, 0.6208], ["Al", 0.3351, 0.9045, 0.9384], ["Zn", 0.4271, 0.5903, 0.9908], ["Al", 0.0697, 0.7282, 0.7481], ["O", 0.0162, 0.6841, 0.4219], ["Zn", 0.5684, 0.7038, 0.186], ["O", 0.7269, 0.8295, 0.7138], ["O", 0.8292, 0.4068, 0.7474], ["O", 0.8125, 0.0935, 0.1672], ["O", 0.1958, 0.5133, 0.5628], ["O", 0.647, 0.838, 0.1288], ["O", 0.6195, 0.8841, 0.5106], ["O", 0.3635, 0.6287, 0.6746], ["O", 0.6769, 0.0501, 0.7231], ["Al", 0.5675, 0.1371, 0.6596], ["Zn", 0.1308, 0.5477, 0.1088], ["O", 0.6358, 0.6531, 0.565], ["O", 0.3138, 0.188, 0.779], ["Zn", 0.4552, 0.6081, 0.5467], ["O", 0.6215, 0.4142, 0.888], ["Al", 0.86, 0.8218, 0.6533], ["O", 0.6047, 0.4504, 0.2943], ["O", 0.0033, 0.3595, 0.607], ["O", 0.4338, 0.8647, 0.0431], ["O", 0.8547, 0.5709, 0.324], ["O", 0.0575, 0.4133, 0.4093], ["O", 0.8349, 0.0448, 0.5032], ["O", 0.2312, 0.4012, 0.7527], ["O", 0.186, 0.2653, 0.1909], ["O", 0.1615, 0.6174, 0.7779], ["O", 0.9299, 0.704, 0.7142], ["Zn", 0.1061, 0.1772, 0.0647], ["O", 0.8711, 0.8425, 0.2317], ["Zn", 0.2293, 0.884, 0.6003], ["O", 0.2566, 0.669, 0.3767], ["Al", 0.7147, 0.342, 0.8016], ["Al", 0.8741, 0.6485, 0.4522], ["Zn", 0.4722, 0.9425, 0.5432], ["O", 0.3441, 0.6851, 0.8985], ["O", 0.2223, 0.2742, 0.5677], ["O", 0.48, 0.0127, 0.699], ["Al", 0.4844, 0.3663, 0.8816], ["O", 0.7522, 0.3612, 0.4407], ["O", 0.7066, 0.61, 0.7954], ["O", 0.8104, 0.4774, 0.024], ["O", 0.6403, 0.2658, 0.6994], ["O", 0.2335, 0.877, 0.0327], ["Zn", 0.2818, 0.2011, 0.2987], ["Al", 0.3423, 0.0404, 0.7527], ["Al", 0.6122, 0.9238, 0.765], ["O", 0.5158, 0.4651, 0.5063], ["Zn", 0.084, 0.8983, 0.9869], ["O", 0.1321, 0.7721, 0.6233], ["Al", 0.1271, 0.3862, 0.5405], ["Al", 0.3328, 0.1859, 0.9324], ["Al", 0.331, 0.2923, 0.6835], ["O", 0.0249, 0.4794, 0.1863], ["O", 0.4336, 0.3918, 0.7446], ["O", 0.046, 0.1064, 0.5485], ["Zn", 0.5257, 0.4518, 0.1431], ["Al", 0.9439, 0.3154, 0.7282], ["Zn", 0.5141, 0.1866, 0.4247], ["O", 0.3335, 0.0416, 0.9061], ["Al", 0.6924, 0.3327, 0.306], ["O", 0.0225, 0.3495, 0.85], ["Zn", 0.3085, 0.3413, 0.1092], ["Zn", 0.7138, 0.3384, 0.0385], ["Zn", 0.0252, 0.5533, 0.3298], ["O", 0.9705, 0.2615, 0.079], ["Al", 0.9301, 0.0627, 0.6225], ["Zn", 0.8988, 0.3966, 0.4831], ["O", 0.1658, 0.5104, 0.9587], ["Zn", 0.9546, 0.8339, 0.3771], ["Zn", 0.8485, 0.4986, 0.1821], ["O", 0.4129, 0.2648, 0.3467], ["O", 0.9364, 0.9379, 0.6887], ["O", 0.3715, 0.4557, 0.217]]}, "run_times": ["r²SCAN and HSE06 on the channel's crystal in our DFT code (4 atoms): 11 s on 16 vCPUs (Intel Xeon).", "melt, quench and vibrations of the glass with PET-MAD, 6 runs (135 atoms): 1,698 to 4,208 s each on 4 vCPUs (AMD EPYC, Intel Xeon).", "r²SCAN relaxation of the glass in our DFT code, 6 runs (135 atoms): 118 to 865 s each on 16 vCPUs (AMD EPYC, Intel Xeon).", "levels of the glass in our DFT code, once with HSE06 and twice with dielectric-dependent PBE0, 6 runs (135 atoms): 339 to 530 s each on 16 vCPUs (AMD EPYC).", "melt and quench of the insulator on the channel with PET-MAD, 10 runs (312 atoms): 685 to 1,460 s each on 16 vCPUs (AMD EPYC, Intel Xeon).", "r²SCAN relaxation of the stack in our DFT code, 10 runs (402 atoms): 312 to 568 s each on 16 vCPUs (AMD EPYC, Intel Xeon)."]}